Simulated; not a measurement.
{"formula": "C10H10N8", "space_group": "P2_1/c", "property": "orbital make-up of the electronic states", "method": {"name": "r²SCAN+rVV10, with Löwdin's projections of the states", "program": "our DFT code", "known_error": "In our tests on 61 crystals, our DFT code and VASP agreed within 0.05 eV on a centre and 1 point on a share nine times in ten, but another choice of orbitals often changes a share by 10 to 60% of itself, and typically moves a centre by 0.1 eV, or by 0.3 for an early metal's d and 0.7 for a metal's p."}, "notes": ["Our DFT code projects the states on free atoms' orbitals, made orthogonal by Löwdin's method, and our own script averages over energy, so counts and shares are approximate.", "A shell's centre is the mean energy of the middle 80% of its filled states, over all its element's atoms, and its marks are the means around their 10% and 90% points. Its count includes its share of the bonds, so a formally empty shell has one too.", "What a shell has below the lowest energy that is counted, as in the 2s bands of N, O and F, is left out, so its count can be short.", "Energies are from the valence-band top, and states are counted down to −12 eV. A shell may have gaps between its marks, so its centre is a mean and needn't be a level. Weight in a distant band can pull a mark far out, and the centre too.", "The shares of the highest filled and the lowest empty state are means over any states that are degenerate with them. Those within 0.3 eV can differ, since a flatter band nearby can outweigh that state.", "The rest of the states lies in shells that aren't named, such as most elements' outer s, or in no orbital, as between the atoms."], "caution": "The crystal's structure or ground state is in some doubt; see the notes after the results.", "structure": {"cell": {"a": 8.283, "b": 6.691, "c": 9.293, "beta": 95.36}, "sites": [["C", "4e", 0.0781, 0.2182, 0.4436], ["C", "4e", 0.1968, 0.1288, 0.9964], ["C", "4e", 0.2923, 0.1474, 0.1282], ["C", "4e", 0.305, 0.6802, 0.4668], ["C", "4e", 0.3886, 0.6677, 0.6031], ["H", "4e", 0.0344, 0.1506, 0.7444], ["H", "4e", 0.0823, 0.6432, 0.2284], ["H", "4e", 0.2926, 0.2142, 0.6891], ["H", "4e", 0.3153, 0.6883, 0.8996], ["H", "4e", 0.4594, 0.707, 0.149], ["N", "4e", 0.0057, 0.7499, 0.1846], ["N", "4e", 0.057, 0.0662, 0.5296], ["N", "4e", 0.2089, 0.5334, 0.4135], ["N", "4e", 0.3858, -0.0009, 0.1823]], "relaxed_in": "r²SCAN+rVV10", "starting_structure": "a measured one from the Crystallography Open Database"}, "values": {"filled_shells": {"C 2p": {"electrons_per_atom": 2.3, "centre_eV": -5.91, "lower_mark_eV": -9.2, "upper_mark_eV": -2.0}, "H 1s": {"electrons_per_atom": 0.6, "centre_eV": -7.04, "lower_mark_eV": -9.5, "upper_mark_eV": -4.0}, "N 2p": {"electrons_per_atom": 3.5, "centre_eV": -4.74, "lower_mark_eV": -9.2, "upper_mark_eV": -1.1}}, "shares_within_0.3_eV_of_the_valence_band_top_percent": {"N 2p": 75, "C 2p": 22, "the rest": 3}, "shares_within_0.3_eV_of_the_conduction_band_bottom_percent": {"C 2p": 48, "N 2p": 47, "the rest": 4}, "shares_of_the_highest_filled_state_percent": {"N 2p": 75, "C 2p": 23, "the rest": 2}, "shares_of_the_lowest_empty_state_percent": {"C 2p": 49, "N 2p": 46, "the rest": 4}}, "ground_state": {"method": "r²SCAN+rVV10", "program": "our DFT code", "energy_above_hull_meV_per_atom": 222, "magnetic_order": "none"}, "notes_on_the_results": {"notes": ["The remaining notes are on the crystal's structure and ground state.", "Its volume ends 7% smaller than in the measured structure from which it began. The calculation leaves out thermal and zero-point expansion.", "In our tests on crystals of molecules, so narrow a gap in r²SCAN+rVV10 was typically 25 to 40% narrower than HSE06's, which may itself be too narrow."]}, "run_times": {"this_property": ["Our DFT code, r²SCAN+rVV10 single point with density of states (56 atoms, 36 k-points, 378-point k-mesh for the density of states): 1.8 min on 16 vCPUs (Intel Xeon)."]}}